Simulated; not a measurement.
{"formula": "Np2O2Br5", "space_group": "C2/m", "property": "plasma frequency and Fermi velocity", "method": {"name": "r²SCAN+U (U = 1 eV on Np)", "program": "The DFT code and BoltzTraP2 26.3.1", "known_error": "In our tests on 28 metals, its plasma frequencies missed the measured ones by 13% in the median and were mostly too high, most of all in the magnets Fe and FeSn, at 1.7 and 2.6 times the measured."}, "notes": ["BoltzTraP2 interpolated the bands from 579 irreducible k-points. The sums over the Fermi surface are at 300 K, without spin–orbit coupling. The plasma frequency is Drude's, unscreened. All electrons are taken to have one mean free path λ, which isn't calculated. Correlations that make electrons heavier are left out.", "In reality an actinide's 5f bands are much changed by spin–orbit coupling and by correlation, which are left out, so these figures are only a rough guide wherever those bands reach the Fermi level.", "These figures depend on the U, and this method can leave a real Mott insulator metallic.", "These are the figures of the magnetic order that is given, and can change much with that order.", "The remaining notes are on the crystal's structure and ground state.", "The ground state's moments on neptunium are the spins alone, without the orbital moments that spin–orbit coupling brings. The real moments on neptunium, and their order, may be quite different, or they may vanish.", "An order of f orbitals can distort a crystal far more here than it really does.", "r²SCAN+U can choose the wrong magnetic order, or give one to a crystal that really has none."], "caution": "The crystal's structure or ground state is in some doubt; see the notes after the results.", "values": {"plasma_frequency_eV": 1.21, "rms_fermi_velocity_1e5_m_per_s": 3.0, "resistivity_times_mean_free_path_1e-16_ohm_m2": 103, "lowest_plasma_frequency_eV": 0.36, "highest_plasma_frequency_eV": 1.8, "resistivity_times_mean_free_path_along_best_axis_1e-16_ohm_m2": 49.3, "resistivity_times_mean_free_path_along_worst_axis_1e-16_ohm_m2": 675, "spin_polarisation_of_current_percent": 100}, "structure": {"cell": {"a": 14.712, "b": 8.935, "c": 4.094, "beta": 92.78}, "sites": [["Np", "4i", 0.1988, 0, 0.9887], ["O", "4i", 0.1992, 0, 0.4906], ["Br", "2a", 0, 0, 0], ["Br", "8j", 0.1397, 0.3117, 0.9702]], "relaxed_in": "r²SCAN+U (U = 1 eV on Np)", "starting_structure": "a calculated one, made by putting other elements into a structure from the Materials Project or the Crystallography Open Database and relaxing it with the learned potential PET-OMat"}, "ground_state": {"method": "r²SCAN+U", "program": "dft", "energy_above_hull_meV_per_atom": 60, "magnetic_order": "ferromagnetic", "kind_of_order_is_decided_in_this_method": false}, "notes_on_the_results": {"notes": ["The plasma frequency is 1.80 eV along c, 1.02 along b and 0.36 normal to the bc plane, with a root mean square of 1.21.", "The resistivity times λ is 49.3 × 10⁻¹⁶ Ω m² along c, 134 along b and 675 normal to the bc plane, with a harmonic mean of 103.", "The mean plasma frequency is 1.21 eV for the majority spin and 0.00 eV for the minority spin, which add in squares. In these sums the two spins have 0.19 and 0.00 states per eV and atom. With one relaxation time, the current's spin polarisation is 100%, in favour of the majority spin.", "The remaining notes are on the crystal's structure and ground state.", "The crystal's relaxation began in space group Cmmm with 9 atoms in the primitive cell, and didn't keep that symmetry.", "The magnetic order is undecided, since the lowest states are too close to rank with confidence.", "The crystal comes out as a metal with its U, which suits insulators: a U favours moments, and an order of charges or orbitals that would open a gap can be missed."]}, "run_times": {"this_property": ["r²SCAN+U single point with band energies, 5 runs (9 atoms, 336 k-points, spin-polarised): from 51 s (bands at 84 k-points) to 2.4 min (bands at 320 k-points) on 16 vCPUs (Intel Xeon), summing to 9.2 min.", "BoltzTraP2, band interpolation and Boltzmann transport, 3 runs (9 atoms, 5 bands): from 3 s (84 irreducible k-points) to 5 s (579 irreducible k-points) on 4 vCPUs (AMD EPYC), summing to 12 s.", "Together these used 2.5 vCPU-hours."]}}